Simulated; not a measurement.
{"formula": "Ga2AlVO6", "space_group": "C2/c", "property": "magnetocrystalline anisotropy and orbital moments", "method": {"name": "r²SCAN with spin–orbit coupling, in the projected form, by second variation", "program": "dft", "known_error": "Our tests hardly cover such a crystal, and so don't give its error. r²SCAN has no unique form for spins that can tilt. On 60 random magnets with small cells, in the DFT code but with older PAW data and coarser k-meshes, the spin–orbit part in its multicollinear form, which we trust less, differed from the projected form's by a median of 21%, and had the other sign for 6. In the projected form, second variation came within 10% of self-consistent runs for 56 of the 58 of those that had both."}, "notes": ["Spin–orbit coupling is added to the collinear state by second variation. In r²SCAN the spin moments within atomic spheres are V ±1.46 μB. This calculation leaves out the U, so its moments and gap differ from the ground state's. Without spin–orbit coupling, and on a rough k-mesh, the gap is about 1.2 eV.", "The anisotropy is for 0 K, and includes the dipolar energy. We haven't tested the orbital moments against measurements.", "The remaining notes are on the crystal's structure and ground state.", "In our tests on oxides, the gap in r²SCAN with a U missed measured ones by 0.5 eV on average, and was about as often too wide as too narrow.", "r²SCAN+U can choose the wrong magnetic order, or give one to a crystal that really has none."], "caution": "Some of these results are doubtful; see the notes after them.", "values": {"anisotropy_constant_MJ_per_m3": 0.0051, "anisotropy_energy_meV_per_magnetic_atom": 0.0033, "hard_axis": "[0.37 0 1]", "direction_is_clear_of_the_known_error": false, "orbital_moments_μB": {"spins along b": {"V": -0.035}, "spins along [−0.91 0 1]": {"V": -0.033}}}, "structure": {"cell": {"a": 9.393, "b": 8.611, "c": 5.131, "beta": 97.61}, "sites": [["Ga", "8f", 0.1886, 0.0963, 0.2981], ["Al", "4e", 0, 0.7685, 0.25], ["V", "4e", 0, 0.4091, 0.25], ["O", "8f", 0.1057, 0.2517, 0.089], ["O", "8f", 0.1121, 0.4044, 0.6277], ["O", "8f", 0.129, 0.0879, 0.6292]], "relaxed_in": "r²SCAN+U (U = 1 eV on V)", "starting_structure": "a calculated one from the Alexandria database"}, "ground_state": {"method": "r²SCAN+U", "program": "dft", "energy_above_hull_meV_per_atom": 0, "magnetic_order": "antiferromagnetic"}, "notes_on_the_results": {"notes": ["In the calculated order, spins are opposed in all of the V–V pairs at 3.01 Å. The real crystal's pattern can be another.", "These values may be far off, even in sign, since it is an insulator whose V has 2 of one spin's d orbitals, and none of the other's, over 80% full.", "The easiest direction comes out as b. Spins along [−0.91 0 1] cost 0.0033 meV per magnetic atom more, and along [0.37 0 1], the hardest, 0.1496. The barrier between the first two is K = 0.0051 MJ/m³, to within about 0.0014 from the k-points and their smearing. K is less than semilocal functionals usually miss by in an insulator, so which direction is easier isn't settled.", "In meV per magnetic atom, the energy along [−0.91 0 1] less that along b is made of +0.0041 from spin–orbit coupling in second variation and −0.0008 from the dipolar fields between the atoms (without a sample's shape). Half the change in each element's spin–orbit energy is Ga −0.0006, Al +0.0001, V +0.0040, O +0.0007. That splits what two elements cause together equally between them, and would add up to the first part if second order were exact.", "Orbital moments are means over a site's atoms, projected on orthogonalised (Löwdin) atomic orbitals, in second variation, and positive where parallel to the atom's spin.", "The dipolar part is summed over the spin density of the run without spin–orbit coupling. It leaves out each atom's field on itself, taking an atom to be all the points that lie nearest to it. With touching spheres as the atoms, it would be −0.0013 meV per magnetic atom, in place of −0.0008.", "In its projected form, r²SCAN sees the spin density only along the direction that is being tested, so a tilt of the spins away from that direction has no exchange field.", "The finest k-mesh has 432 points, with a smearing of 0.05 eV. The directions are compared by their free energies at that smearing. The PAW data and the cutoff, of 594 eV, are the defaults of the DFT code."]}, "run_times": {"this_property": ["r²SCAN single point (20 atoms, 54 k-points, spin-polarised): 58 s on 4 vCPUs (Intel Xeon).", "NumPy and SciPy, dipolar sum over the spin density: 22 s on 4 vCPUs (Intel Xeon).", "r²SCAN single point with force-theorem magnetic anisotropy, continued from the converged state (20 atoms, 54 k-points, 432-point k-mesh for the non-self-consistent bands, spin-polarised): 9.1 min on 4 vCPUs (Intel Xeon).", "Together these used 42 vCPU-minutes."]}}